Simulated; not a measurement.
{"formula": "Pd2PtAg5", "space_group": "Immm", "property": "optical response and colour of a metal", "method": {"name": "r²SCAN", "program": "dft", "known_error": "In our tests on 21 metals, its reflectance near 633 nm missed the measured one by 4 percentage points in the median, but by 19 to 28 in copper, TiN and AuAl₂, and in an earlier test by 38 in VN."}, "notes": ["The spectrum is that of independent particles, without local fields or spin–orbit coupling. The free electrons' damping isn't calculated, but taken as 0.1 eV. The transitions between bands are smeared by 0.1 eV, and their lifetimes, which would smooth peaks and dips, are left out.", "A reflectance is a flat surface's at normal incidence, and the colour is that of its mirror reflection in daylight. They and ε are means over polarisations. The film is free-standing and has that mean ε, and the sunlight is AM1.5G. The sphere is far smaller than the wavelength, and a value for a range is a mean over photon energy.", "r²SCAN puts the filled d bands of Ag too high, so any transitions from them begin too low, in a true metal by some tenths of an eV.", "The lowest plasmon is taken as the first energy at which ε₁ rises through zero with an ε₂ under 2, or under 5 if that zero is sharp."], "structure": {"cell": {"a": 2.765, "b": 9.057, "c": 10.538}, "sites": [["Pd", "4i", 0, 0, 0.2364], ["Pt", "2b", 0, 0.5, 0.5], ["Ag", "2c", 0.5, 0.5, 0], ["Ag", "8l", 0, 0.2663, 0.1292]], "relaxed_in": "r²SCAN", "starting_structure": "a calculated one from the Alexandria database"}, "values": {"unscreened_plasma_energy_of_free_electrons_eV": 5.51, "least_unscreened_plasma_energy_over_polarisations_eV": 4.55, "polarisation_of_plasmon_and_onset": "along a", "lowest_plasmon_eV": null, "interband_onset_eV": null, "reflectance_percent": {"450 nm": 54, "550 nm": 56, "633 nm": 61, "650 nm": 61}, "permittivity_at_633_nm": {"ε1": -7.5, "ε2": 15}, "interband_ε2": {"0.5 eV": 63, "0.75 eV": 40, "1 eV": 29, "1.25 eV": 24, "1.5 eV": 19, "2 eV": 14, "3 eV": 9.7, "5 eV": 4.2}, "plasmonic_quality_−ε1/ε2_at_633_nm": 0.51, "colour_CIELAB": {"L*": 80, "a*": 2, "b*": 3, "C*": 3}, "sunlight_absorbed_by_an_opaque_piece_percent": 34, "daylight_through_a_10_nm_film_percent": 31, "width_of_hyperbolic_range_eV": 0.0, "absorption_of_a_small_sphere_in_water_um2_per_um3": {"400 to 700 nm": 21, "700 to 1350 nm": 5.2}, "mean_interband_ε2_from_800_to_2500_nm": 33}, "ground_state": {"method": "r²SCAN", "program": "dft", "energy_above_hull_meV_per_atom": 89, "magnetic_order": "none"}, "notes_on_the_results": {"notes": ["The free electrons' plasma energy is 5.51 eV (6.6 along a, 5.2 along b and 4.5 along c). The plasmon is given for light polarised along a, where the crystal conducts best. That polarisation's ε₁ first rises through zero at 6.82 eV, but with an ε₂ of 2.8 that is too damped to count as a plasmon. With such a loss a zero counts only if its width is under a fifth of its energy, and this one's width is 4.38 eV. That polarisation has no plasmon up to 24 eV.", "For light polarised along a, the ε₂ of the transitions between bands is already over 1 at 0.3 eV, the lowest energy that is looked at, so no onset is given.", "At 633 nm, depending on the polarisation, it reflects 56% along a, 62% along b and 63% along c, a contrast of 7 points.", "The absorption of a small sphere of it in water has no strong, clear peak between 0.5 and 5 eV, but rises to 103 μm² per μm³ by 5 eV. The sphere's plasmon needs ε₁ near −3.5 and a small ε₂.", "From 6.58 eV to 6.97 eV, ε₁ is negative for one polarisation and positive for another. But to count as hyperbolic it has to be larger in size than ε₂ in both, and no such range is 0.05 eV wide. Within that stretch it comes nearest at 6.71 eV, where ε is −0.18 + 2.8i along a, 0.16 + 2.6i along b and −0.17 + 3.0i along c."]}, "run_times": {"this_property": ["r²SCAN single point with independent-particle optics (8 atoms, 432 k-points, 216-point k-mesh for the optics, 133 bands, k·p interpolation between the k-points): 2.7 min on 4 vCPUs (Intel Xeon)."]}}